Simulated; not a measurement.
{"fragment": "SiHI3", "formula": "SiHI3", "face": "tetragonal MoSi₂(112)", "about": "Part of a network of reactions for the thermal atomic layer deposition of MoSi2 on itself. The slab was cut from the crystal at rev-vdW-DF2's lattice (a = 3.215, c = 7.867 Å), and is 8.3 Å thick, with its lowest 57% of atoms held and Si outermost. In rev-vdW-DF2 it had the lowest surface energy of 19 endings of 9 low-index faces that aren't polar, each in its smallest cell, at chemical potentials midway between those of the film's equilibria with its two neighbouring solids. In rev-vdW-DF2's tests of this slab with Cl, CO and an adatom, a finer k-mesh than the energies' moved an energy of adsorption by up to 0.02 eV (1.8%), a wider cell (where the site was the same) by 0.03 eV (2.3%), and more held layers by 0.09 eV (7.4%), where the percentages are of those energies' mean size. Its outer atoms shift off their symmetric places, in patterns that lie within 0.02 eV a cell of one another. The film is taken to be this form of the crystal, though it may grow in another, or be amorphous.", "method": "Plane-wave PAW DFT. rev-vdW-DF2 made the structures and vibrations, from starts that learned potentials proposed, and r²SCAN+rVV10, optB88-vdW and RPBE are single points on those structures. optB88-vdW is close kin to rev-vdW-DF2, so their agreement shows little, and RPBE has no dispersion, so it binds large fragments too weakly. A star marks what is adsorbed. Each fragment is alone in its cell on a clean face, where a film that grows is crowded and rough. Energies are electronic, with no zero-point energy unless they say so. The slab is Mo24Si60, with its lowest 48 atoms held, in a cell of 1.24 nm² by 27.5 Å, with a dipole correction. Its k-mesh is 2×2 shifted for structures and 3×3 for energies, which are extrapolated from a Gaussian smearing of 0.2 eV. Each energy had a search for lower electronic states. rev-vdW-DF2's also tested for a magnet, and the other methods have spin only where it found one. Free molecules and solids were relaxed in rev-vdW-DF2 too, in cells and meshes of their own, and each method has one cutoff for them and the slab. Atoms count as bonded within 1.22 times the sum of their covalent radii plus 0.1 Å, and hollows of different stacking aren't told apart. Wavenumbers are with the slab held still, so by the reduced mass the stretch of a bond to one of its atoms is too low, by up to about half where that atom is much the lighter.", "search": "The learned potential PET-MAD relaxed 112 starts, which were made by bringing the free molecule down onto the face, so a form that lies behind a barrier isn't among them. It then tried 64 changes to the lowest. Another learned potential relaxed 144 more starts. DFT relaxed 6 of the proposed structures.", "known_errors": ["Against 9 binding energies of H, O and small molecules on Ru, Rh and Ir, derived from measurements, the mean absolute error was 0.33 eV (29% of the mean size) in rev-vdW-DF2, 0.49 (43%) in r²SCAN+rVV10, 0.33 (29%) in optB88-vdW and 0.29 (25%) in RPBE. In rev-vdW-DF2, all of them were too strong. RPBE's error is mostly that of NH₃ and two alkanes, which it binds too weakly or not at all. In rev-vdW-DF2, 7 differences between them of over 0.2 eV (0.61 on average) were 25% off, and 100% had the right sign. So rev-vdW-DF2 missed our pass mark (0.2 eV and 25%, with differences under 50% off and 85% right in sign). Trends between faces are barely tested. No measured case had a halogen, a precursor or a large ligand, or was on Mo or a compound.", "A random 75 early fragments were searched again, about three times as hard and from another seed. In rev-vdW-DF2 that found a state over 0.1 eV lower (3% of a mean formation energy) in 6 of them, by at most 0.8 eV. The larger ones among them had had about 50 to 65 starts on PET-MAD, where later ones have 112."], "adsorption_energy_eV": {"reaction": "SiHI3(g) → SiHI3*", "rev-vdW-DF2": -0.77, "r²SCAN+rVV10": -0.77, "optB88-vdW": -0.88, "RPBE": 0.3, "range": "1.18 eV, 174% of their mean size (0.11 eV without RPBE)", "signs": "differ, but only by RPBE's"}, "formation_energy_eV": {"reaction": "3 HI(g) + SiH4(g) → SiHI3* + 3 H2(g)", "rev-vdW-DF2": -2.79, "r²SCAN+rVV10": -2.88, "optB88-vdW": -2.94, "RPBE": -1.5, "range": "1.44 eV, 57% of their mean size (0.15 eV without RPBE)", "signs": "agree"}, "desorption": {"about": "Whole, by detailed balance with an ideal gas, assuming that every collision sticks with no barrier, on 15 sites a nm². It may react sooner. The adsorbate's atoms vibrate harmonically on a rigid slab, with imaginary modes and those under 50 cm⁻¹ raised to that, which understates the entropy of what is loosely bound.", "°C": [200, 300, 400], "rev-vdW-DF2_zero_point_change_on_adsorbing_eV": 0.01, "free_energy_of_adsorption_at_10_Pa_eV": {"rev-vdW-DF2": [0.58, 0.84, 1.11], "r²SCAN+rVV10": [0.57, 0.84, 1.1], "optB88-vdW": [0.47, 0.73, 1.0]}, "log10_rate_constant_per_s": {"rev-vdW-DF2": [9.7, 11.0, 11.8], "r²SCAN+rVV10": [9.7, 10.9, 11.8], "optB88-vdW": [8.6, 10.0, 11.0], "range": [1.1, 1.0, 0.8]}, "unbound_at_this_structure_or_too_weakly_bound_for_a_rate_in": ["RPBE"]}, "in_rev-vdW-DF2": {"bonded": "no bond to the slab", "bonds_to_the_slab_Å": "none, and the nearest contact is 3.20 Å", "own_bonds_Å": {"I1–Si2": 2.46, "Si2–H3": 1.49, "Si2–I4": 2.49, "Si2–I5": 2.46}, "bader_charge_e": 0.02, "bader_charges_e": {"I1": -0.43, "Si2": 1.91, "H3": -0.6, "I4": -0.41, "I5": -0.43}, "work_function_eV": {"clean": 4.58, "with_it": 4.18}, "largest_move_of_a_slab_atom_Å": 0.05, "wavenumbers_cm-1": "10 14 15 30 31 35 70 70 111 257 348 370 657 672 2165", "poses_and_their_eV_above_it_on_the_structures_mesh": [["no bond to the slab", 0.0], ["no bond to the slab", 0.05]], "structure_Å": "I1 0.00 0.00 2.93; Si2 -0.71 2.20 3.77; H3 -0.75 2.16 5.25; I4 1.00 3.89 3.15; I5 -2.90 2.91 2.90"}, "doubts": ["Some of these results are doubtful; see the notes after them."], "notes_on_the_results": {"doubts": ["It has a pose 0.83 eV lower in rev-vdW-DF2 that counts as broken, though its Si–I distance is only 3.20 Å, so its energy depends on where a bond is taken to end.", "In DFT 1 of its 6 starts didn't stay whole, and the lowest of those became SiHI2* + I*, so this minimum may be a high and short-lived one, whose energy is no guide to how strongly the face binds it."]}, "run_times": ["a search for a fragment's poses with the learned potential PET-MAD (89 atoms): 507 s on 16 vCPUs (AMD EPYC).", "relaxations with a learned potential, and not DFT (89 atoms): 24 s on one shared H100.", "rev-vdW-DF2 relaxation of a slab, 7 runs (84 to 89 atoms): 23 to 230 s each on 16 vCPUs (AMD EPYC, Intel Xeon).", "rev-vdW-DF2 single point on a slab, with a search for lower electronic states, 3 runs (84 to 89 atoms): 18 to 292 s each on 16 vCPUs (AMD EPYC).", "r²SCAN+rVV10 single point on a slab, with a search for lower electronic states, 2 runs (84 to 89 atoms): 123 to 139 s each on 16 vCPUs (AMD EPYC).", "optB88-vdW single point on a slab, with a search for lower electronic states, 2 runs (84 to 89 atoms): 34 to 81 s each on 16 vCPUs (AMD EPYC).", "RPBE single point on a slab, with a search for lower electronic states, 2 runs (84 to 89 atoms): 23 to 57 s each on 16 vCPUs (AMD EPYC).", "rev-vdW-DF2 force constants of an adsorbate by finite differences in the DFT code (89 atoms): 482 s on 16 vCPUs (AMD EPYC)."]}